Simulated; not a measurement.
{"step": "C2H4* → 2 CH2*", "face": "W(110)", "about": "Part of a network of reactions for the thermal atomic layer deposition of W on itself. The slab was cut from the crystal at rev-vdW-DF2's lattice (a = 3.172 Å), and is 6.7 Å thick, with its lowest 50% of atoms held. In rev-vdW-DF2's tests of this slab with Cl, CO and an adatom, a finer k-mesh than the energies' moved an energy of adsorption by up to 0.04 eV (2.1%), a wider cell (where the site was the same) by 0.010 eV (0.5%), and more held layers by 0.02 eV (0.8%), where the percentages are of those energies' mean size.", "method": "Plane-wave PAW DFT in our DFT code. rev-vdW-DF2 made the structures and vibrations, from starts that learned potentials proposed, and r²SCAN+rVV10, optB88-vdW and RPBE are single points on those structures. optB88-vdW is close kin to rev-vdW-DF2, so their agreement shows little, and RPBE has no dispersion, so it binds large fragments too weakly. A star marks what is adsorbed. Each fragment is alone in its cell on a clean face, where a film that grows is crowded and rough. Energies are electronic, with no zero-point energy unless they say so. The slab is W64, with its lowest 32 atoms held, in a cell of 1.14 nm² by 22.5 Å, with a dipole correction. Its k-mesh is 3×3 for structures and 3×3 for energies, which are extrapolated from a Gaussian smearing of 0.2 eV. Each energy had a search for lower electronic states. rev-vdW-DF2's also tested for a magnet, and the other methods have spin only where it found one. Wavenumbers are with the slab held still, so by the reduced mass the stretch of a bond to one of its atoms is too low, by up to about half where that atom is much the lighter. Reactants and products are each at their lowest found, and apart, from runs that aren't among those timed here. Free molecules and solids were relaxed in rev-vdW-DF2 too, in cells and meshes of their own, and each method has one cutoff for them and the slab. Atoms count as bonded within 1.22 times the sum of their covalent radii plus 0.1 Å, and hollows of different stacking aren't told apart.", "search": "The learned potential PET-MAD began 18 scans and 40 guesses with the bonds half made, and refined the lowest, which it also tried at 24 other places. Another learned potential climbed from 32 copies of the lowest tops. DFT tried 2 of the lowest paths, and a lower one may exist. Moves between sites and conformers are taken to be faster than the step. One calculator jumped between all these structures, which is the likely cause of any warning on its trajectory's energy.", "known_errors": ["Against 15 barriers of small molecules on Ru, Rh, Ir and NiAl, derived from measurements (three are those of functionals that match molecular beams, one of them RPBE), the mean absolute error was 0.41 eV (46% of the mean size) in rev-vdW-DF2, 0.50 (55%) in r²SCAN+rVV10, 0.35 (39%) in optB88-vdW and 0.16 (18%) in RPBE. On average rev-vdW-DF2 put the 7 from the gas 0.56 eV (77%) too low, the 5 splittings on the surface 0.29 eV (31%) too low and the 3 recombinations 0.28 eV (22%) too high. In rev-vdW-DF2, 29 differences between them of over 0.2 eV (0.87 on average) were 58% off, and 86% had the right sign. So rev-vdW-DF2 missed our pass mark (0.2 eV and 25%, with differences under 50% off and 85% right in sign). RPBE met it. Trends between faces are barely tested. No measured case had a halogen, a precursor or a large ligand, or was on Mo or a silicide.", "A random 162 steps were searched again on PET-MAD alone, about three times as hard and from another seed. In rev-vdW-DF2 its top was over 0.1 eV lower (about 14% of a typical barrier) in 24, and that much higher in 11. Only 10 of the lower ones were converged saddles that lead to the products, and those were at most 0.5 eV lower.", "As a test of the program alone, VASP made r²SCAN+rVV10 single points on the same structures for 1099 steps of smaller fragments without spin. Its barriers differed from our DFT code's by a mean 0.004 eV (0.6% of their mean size), and by at most 0.03."], "outcome": "The top is a saddle that was converged on DFT's forces, with a negative curvature along its mode. DFT relaxations from its two sides gave the structures before and after it. Those could stop at 0.05 eV/Å, so either may be a shelf and no true minimum.", "top_above_the_reactants_eV": {"rev-vdW-DF2": 0.81, "r²SCAN+rVV10": 0.82, "optB88-vdW": 0.82, "RPBE": 0.84, "range": "0.03 eV, 4% of their mean size (0.01 eV without RPBE)"}, "top_above_the_free_molecule_eV": {"rev-vdW-DF2": -1.07, "r²SCAN+rVV10": -1.41, "optB88-vdW": -0.89, "RPBE": -0.21, "range": "1.20 eV, 134% of their mean size (0.52 eV without RPBE)", "signs": "agree"}, "reaction_energy_eV": {"rev-vdW-DF2": -0.39, "r²SCAN+rVV10": -0.46, "optB88-vdW": -0.36, "RPBE": -0.34, "range": "0.12 eV, 31% of their mean size (0.10 eV without RPBE)", "signs": "agree"}, "rates": {"about": "By transition-state theory, at kT/h over the highest in free energy of the top and the two sides, with no tunnelling, diffusion or count of equivalent paths. Where two fragments meet, a constant is per site, and is to be multiplied by both coverages. The adsorbate's atoms vibrate harmonically on a rigid slab, with imaginary modes and those under 50 cm⁻¹ raised to that, which understates the entropy of what is loosely bound.", "°C": [200, 300, 400], "forward": {"rev-vdW-DF2_zero_point_change_to_the_top_eV": -0.09, "rev-vdW-DF2_prefactor_over_the_top_at_300_°C_per_s": "9.9e+12", "log10_rate_constant_per_s": {"rev-vdW-DF2": [5.3, 6.7, 7.7], "r²SCAN+rVV10": [5.1, 6.6, 7.6], "optB88-vdW": [5.2, 6.6, 7.7], "RPBE": [5.0, 6.4, 7.5], "range": [0.3, 0.3, 0.2], "range_without_RPBE": [0.2, 0.1, 0.1]}}, "backward": {"rev-vdW-DF2_zero_point_change_to_the_top_eV": 0.05, "rev-vdW-DF2_prefactor_over_the_top_at_300_°C_per_s": "4.7e+12", "log10_rate_constant_per_s": {"rev-vdW-DF2": [-0.6, 1.7, 3.3], "r²SCAN+rVV10": [-1.5, 1.0, 2.7], "optB88-vdW": [-0.4, 1.9, 3.5], "RPBE": [-0.4, 1.9, 3.5], "range": [1.1, 0.9, 0.8], "range_without_RPBE": [1.1, 0.9, 0.8]}}, "from_the_gas": {"about": "Of an ideal gas that is trapped at every collision, and then either leaves or takes this step, on 15 sites a nm².", "collisions_per_site_and_s_at_10_Pa": [15000.0, 14000.0, 13000.0], "log10_chance_per_collision": {"rev-vdW-DF2": [0.0, 0.0, 0.0], "r²SCAN+rVV10": [0.0, 0.0, 0.0], "optB88-vdW": [0.0, 0.0, 0.0], "RPBE": [-0.8, -1.2, -1.5], "range": [0.8, 1.2, 1.5], "range_without_RPBE": [0.0, 0.0, 0.0]}}}, "in_rev-vdW-DF2": {"apart": {"C2H4*": "C to 3 W; H to 1 W (×2); C to 2 W", "CH2*": "C to 3 W; H to 1 W"}, "along_the_path": {"before": {"eV_against_the_top_on_the_structures_mesh": -0.81, "parting_C1–C4_Å": 1.52, "bonded": "C to 2 W; H to 1 W (×2); C to 3 W"}, "top": {"eV_against_the_top_on_the_structures_mesh": 0.0, "parting_C1–C4_Å": 2.13, "bonded": "C to 2 W; H to 1 W (×2); C to 3 W"}, "after": {"eV_against_the_top_on_the_structures_mesh": -1.07, "parting_C1–C4_Å": 3.09, "bonded": "C to 3 W (×2); H to 1 W (×2)"}}, "at_the_top": {"bonds_to_the_slab_Å": {"C1–W(s)": [2.07, 2.35], "H2–W(s)": [2.05], "C4–W(s)": [2.21, 2.35, 2.35], "H5–W(s)": [2.07]}, "own_bonds_Å": {"C1–H2": 1.15, "C1–H3": 1.1, "C4–H5": 1.15, "C4–H6": 1.1}, "bader_charge_e": -1.12, "bader_charges_e": {"C1": -0.58, "H2": -0.02, "H3": 0.08, "C4": -0.66, "H5": -0.02, "H6": 0.08}, "work_function_eV": {"clean": 5.02, "with_it": 4.53}, "d_band_centre_of_the_bonded_atoms_when_clean_eV": 0.0, "largest_move_of_a_slab_atom_Å": 0.09, "wavenumbers_cm-1": "449i 234 269 292 458 504 550 582 615 697 852 877 1389 1433 2426 2442 2975 2992", "structure_Å": "C1 0.00 0.00 1.72; H2 0.04 -1.12 2.00; H3 0.32 0.49 2.65; C4 -2.13 0.10 1.63; H5 -2.10 -1.00 1.96; H6 -2.39 0.61 2.56; W(s) 0.34 -1.60 0.04; W(s) -0.66 1.03 0.05; W(s) -2.48 -1.58 0.01; W(s) -3.38 1.02 0.07"}}, "notes": ["No barrier was sought between the gas and its adsorbed state."], "run_times": ["a search for a fragment's poses with the learned potential PET-MAD (70 atoms): 74 s on 16 vCPUs (AMD EPYC).", "a search for a step's saddles with the learned potential PET-MAD (70 atoms): 239 s on 16 vCPUs (AMD EPYC).", "rev-vdW-DF2 search for a saddle and its ends in our DFT code, with the learned potential PET-MAD choosing the steps (70 atoms): 2,293 s on 16 vCPUs (Intel Xeon).", "rev-vdW-DF2 relaxation of a slab in our DFT code (64 atoms): 78 s on 16 vCPUs (Intel Xeon).", "rev-vdW-DF2 single point on a slab in our DFT code, with a search for lower electronic states, 3 runs (64 to 70 atoms): 35 to 337 s each on 16 vCPUs (AMD EPYC).", "r²SCAN+rVV10 single point on a slab in our DFT code, with a search for lower electronic states, 2 runs (64 to 70 atoms): 196 to 297 s each on 16 vCPUs (Intel Xeon).", "optB88-vdW single point on a slab in our DFT code, with a search for lower electronic states, 2 runs (64 to 70 atoms): 52 to 75 s each on 16 vCPUs (AMD EPYC).", "RPBE single point on a slab in our DFT code, with a search for lower electronic states, 2 runs (64 to 70 atoms): 36 to 40 s each on 16 vCPUs (AMD EPYC).", "searches for saddles and their ends with a learned potential, and not DFT (70 atoms): 14 s on one shared H100.", "rev-vdW-DF2 force constants of an adsorbate by finite differences in our DFT code (70 atoms): 920 s on 16 vCPUs (AMD EPYC)."]}